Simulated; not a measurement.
{"formula": "Mg2Ge3O8", "space_group": "C2/m", "property": "lattice thermal conductivity", "of": {"temperature_K": 300}, "method": {"name": "the phonons' Boltzmann equation with three-phonon, four-phonon and isotope scattering, and wave-like tunnelling between branches, on forces from r²SCAN", "program": "The DFT code, phono3py 4.13 and FourPhonon 1.3, with our own scripts for the force constants", "known_error": "In our test of r²SCAN near 300 K on 44 crystals that are bonded in three dimensions, it lay typically 13% above single crystals' measured values and 50% above polycrystals', and one in ten was off by a factor of 2."}, "notes": ["The crystal is taken as perfectly ordered, and any mixing of its elements on one kind of site, as in a solid solution, would usually lower the conductivity, and greatly if their masses differ widely.", "The conductivity is a mean over directions, for the perfect lattice as it is at 0 K, whether or not that survives to this temperature.", "The force constants were fitted to the forces in 108 randomly displaced supercells, with Born charges found by perturbation theory with r²SCAN.", "The strongest bonds set the cubic forces' share, which says little of a loosely held atom.", "The carriers' medians are weighted by the heat that each mode carries, and that of the free path needn't be the product of the other two. These medians follow whichever modes still carry the heat, so more scattering can raise them.", "Branches are counted from the lowest at each wavevector.", "The phonons' mesh has 630 wavevectors, and a listed mode's share of the heat is that of all its equivalent wavevectors together. The modes nearest Γ also stand for the longer waves that the mesh misses, so their shares, and those of the lowest frequencies, depend on the mesh.", "Tunnelling between branches is in the conductivity, and is left out of the shares of the heat and of the medians.", "The grains' walls are taken to scatter every phonon. The values by axis within one grain have the bulk crystal's tunnelling.", "An element's sites are numbered in the order in which the structure lists them.", "Wavevectors q are in the reciprocal axes of the conventional cell.", "The remaining notes are on the crystal's structure and ground state.", "The gap in r²SCAN is typically 20 to 30% too narrow, by our tests."], "structure": {"cell": {"a": 9.912, "b": 5.691, "c": 4.882, "beta": 102.67}, "sites": [["Mg", "4i", 0.2874, 0, 0.8953], ["Ge", "2a", 0, 0, 0], ["Ge", "4h", 0, 0.2603, 0.5], ["O", "4i", 0.0999, 0, 0.3728], ["O", "4i", 0.3946, 0, 0.5992], ["O", "8j", 0.1135, 0.2262, 0.8697]], "relaxed_in": "r²SCAN", "starting_structure": "a calculated one from the Alexandria database"}, "values": {"conductivity_W_per_m_K": 19, "conductivity_by_axis_W_per_m_K": {"a": 14, "b": 19, "c": 25}, "isotopically_pure_conductivity_W_per_m_K": 20, "conductivity_in_100_nm_grains_W_per_m_K": 10, "conductivity_by_axis_within_one_100_nm_grain_W_per_m_K": {"a": 6.5, "b": 11, "c": 13}, "frequency_below_which_heat_is_carried_in_100_nm_grains_cm-1": {"50%": 107, "90%": 284}, "percent_of_heat_by_the_lowest_three_branches_in_100_nm_grains": 76, "lattice_thermal_diffusivity_mm2_per_s": 6.8, "isochoric_heat_capacity_MJ_per_m3_K": 2.82, "heat_carriers": {"median_free_path_nm": 83, "median_speed_km_per_s": 4.7, "median_lifetime_ps": 15, "percent_of_heat_capacity_that_carries_half_the_heat": 0.69}, "frequency_below_which_heat_is_carried_cm-1": {"50%": 77, "90%": 195}, "percent_of_heat_by_frequency_cm-1": {"0 to 50": 17, "50 to 100": 48, "100 to 150": 20, "150 to 200": 5, "200 to 250": 3, "250 to 300": 2, "over 300": 5}, "percent_of_heat_by_branch": {"1": 30, "2": 29, "3": 29, "4": 2, "5": 1, "6": 2, "7 to 39": 8}, "modes_that_carry_the_most_heat": [{"branch": 3, "at": "q = (0, 0, 1/9)", "equivalent_wavevectors": 2, "frequency_cm-1": 63, "speed_km_per_s": 8.3, "lifetime_ps": 59, "percent_of_heat": 3.9}, {"branch": 1, "at": "q = (0, 0, 1/9)", "equivalent_wavevectors": 2, "frequency_cm-1": 23, "speed_km_per_s": 5.4, "lifetime_ps": 100, "percent_of_heat": 2.9}, {"branch": 3, "at": "q = (1/5, 0, 0)", "equivalent_wavevectors": 2, "frequency_cm-1": 51, "speed_km_per_s": 7.3, "lifetime_ps": 65, "percent_of_heat": 2.8}, {"branch": 1, "at": "q = (1/5, 0, −1/9)", "equivalent_wavevectors": 2, "frequency_cm-1": 35, "speed_km_per_s": 5.9, "lifetime_ps": 82, "percent_of_heat": 2.6}, {"branch": 3, "at": "q = (0, 1/7, 0)", "equivalent_wavevectors": 2, "frequency_cm-1": 72, "speed_km_per_s": 8.3, "lifetime_ps": 33, "percent_of_heat": 2.5}, {"branch": 3, "at": "q = (1/5, 0, −1/9)", "equivalent_wavevectors": 2, "frequency_cm-1": 70, "speed_km_per_s": 8.1, "lifetime_ps": 41, "percent_of_heat": 2.4}, {"branch": 3, "at": "q = (1/5, 1/7, −1/9)", "equivalent_wavevectors": 4, "frequency_cm-1": 95, "speed_km_per_s": 7.7, "lifetime_ps": 20, "percent_of_heat": 1.9}, {"branch": 1, "at": "q = (1/5, 1/7, 0)", "equivalent_wavevectors": 4, "frequency_cm-1": 41, "speed_km_per_s": 4.4, "lifetime_ps": 55, "percent_of_heat": 1.8}], "heat_capacity_weighted_anharmonic_linewidth_percent_of_frequency": 1.4, "cubic_forces_at_classical_thermal_displacements_percent_of_harmonic": 13, "four_phonon_percent_of_heat_carrying_phonons_scattering": 2, "tunnelling_percent_of_conductivity": 3}, "ground_state": {"method": "r²SCAN", "program": "dft", "energy_above_hull_meV_per_atom": 37, "magnetic_order": "none"}, "notes_on_the_results": {"notes": ["The conductivity would be 3% higher without four-phonon scattering, and 1% lower in the relaxation-time approximation.", "Our own correction for the longest sound waves, which phono3py's mesh samples poorly, gives 15% of the conductivity.", "Tunnelling isn't calculated again for the mean values without four-phonon scattering, with one isotope of each element and in grains, but is held at 0.48 W/(m K).", "By the fitted force constants, the lowest optical mode at Γ is 177 cm⁻¹, moving the atoms mostly along a, with 87% of its kinetic energy on Ge (87% on Ge2); and the lowest mode of the waves that double the cell, at the zone-boundary point q = (1, 0, 0), is 35 cm⁻¹, moving the atoms mostly along c, with 58% of its kinetic energy on Ge (39% on Ge2 and 19% on Ge1), 31% on O (13% on O3 and 10% on O1) and 12% on Mg. Under 40 cm⁻¹ the fit can be off by tens of cm⁻¹, and can hide a weak instability.", "A separate calculation of its harmonic spectrum, by frozen waves, found no imaginary mode at its own wavevectors."]}, "run_times": {"this_property": ["Drawing of randomly displaced supercells: 2 s on 4 vCPUs (AMD EPYC).", "r²SCAN single point, 60 runs: from 10 s (39 atoms, 6 k-points) to 32 s (65 atoms, 6 k-points) on 4 vCPUs (AMD EPYC), summing to 19 min.", "r²SCAN single point, 52 runs: from 8 s (65 atoms, 9 k-points) to 17 s (65 atoms, 12 k-points) on 16 vCPUs (AMD EPYC), summing to 9.9 min.", "r²SCAN DFPT permittivity and Born charges with their ground state (13 atoms, 64 k-points, further k-points of its own for the field's response): 11 s on 16 vCPUs (AMD EPYC).", "phono3py and FourPhonon, phonon Boltzmann transport with three-phonon scattering and randomly sampled four-phonon processes, after a fit of force constants to given forces (13 atoms, 630 three-phonon q-points): 6.2 min on 16 vCPUs (Intel Xeon).", "Together these used 5.6 vCPU-hours."]}}